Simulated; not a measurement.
{"formula": "LuAu2", "space_group": "I4/mmm", "property": "relaxed structure and ground state", "method": {"name": "r²SCAN", "program": "VASP 6.6.1", "in_general": "The crystal is relaxed with density functional theory in VASP, a plane-wave PAW code, using r²SCAN, a meta-GGA functional, with spin. DFT starts from a learned potential's guess (PET-MAD or PET-OMat) where that lies near the starting structure, and from the starting structure too where the guess goes far. A few collinear magnetic orders are tried wherever a moment survives, and the relaxation keeps the starting symmetry unless such an order lowers it. All this is at 0 K, for perfectly ordered crystals, without zero-point energy, spin–orbit coupling, a Hubbard U or long-range dispersion forces. VASP gives the energies, forces and stresses, and our own optimiser moves the atoms and the cell, with the stress corrected for the finite cutoff."}, "structure": {"cell": {"a": 3.655, "c": 8.914}, "sites": [["Lu", "2a", 0, 0, 0], ["Au", "4e", 0, 0, 0.3355]], "relaxed_in": "r²SCAN", "starting_structure": "a calculated one from the Materials Project", "before_relaxation": {"space_group": "I4/mmm", "cell": {"a": 3.645, "c": 8.897}, "sites": [["Lu", "2a", 0, 0, 0], ["Au", "4e", 0, 0, 0.3361]]}}, "values": {"volume_Å3_per_atom": 19.85, "density_g_per_cm3": 15.87, "formation_energy_eV_per_atom": -0.91, "cohesive_energy_eV_per_atom": 4.61, "band_gap_eV": 0.0, "magnetic_order": "none"}, "notes_on_the_results": {"notes": ["Relaxed LuAu₂: space group I4/mmm, 3 atoms in the primitive cell, 19.85 Å³ per atom, 15.87 g/cm³", "Neighbours: Lu has 10 Au (8 at 2.97 and 2 at 2.99 Å). Au has 5 Au (1 at 2.93 and 4 at 3.00 Å) and 5 Lu (4 at 2.97 and 1 at 2.99 Å). The shortest Lu–Lu distance is 3.65 Å.", "Formation energy: −0.910 eV per atom, from hcp Lu (space group P6_3/mmc, ferromagnetic in r²SCAN, unlike the real metal; the moments lower it by about 25 meV per atom) and fcc Au (space group Fm-3m).", "Cohesive energy: 4.61 eV per atom, from free atoms. The elements' own are Lu 4.31, Au 3.39. These all leave out spin–orbit coupling, which usually lowers a free atom's energy more than a bound one's, and so would probably lower the crystal's cohesive energy.", "Magnetism: no moments. No lower state came from starting with parallel spins.", "Band gap (r²SCAN): none, so it is a metal. The density of states at the Fermi level, averaged over about 0.1 eV, is 0.31 per eV per atom."]}, "run_times": {"this_calculation": ["VASP, r²SCAN single point, 3 runs (3 atoms, light settings): from 72 s (75 k-points, spin-polarised) to 2.6 min (400 k-points, spin-polarised) on 4 vCPUs (Intel Xeon), summing to 5.2 min.", "The learned potential PET-OMat, finite-difference Hessian to precondition DFT's relaxation, 2 runs (3 atoms): 10 to 11 s each on 4 vCPUs.", "VASP, r²SCAN relaxation (3 atoms, 400 k-points, 2 steps): 4.0 min on 4 vCPUs (Intel Xeon).", "VASP, r²SCAN relaxation (3 atoms, 1,944 k-points, 2 steps): 4.0 min on 16 vCPUs (AMD EPYC).", "VASP, r²SCAN single point with band energies (3 atoms, 864 k-points, bands at 172 k-points): 2.2 min on 16 vCPUs (AMD EPYC).", "Together these used 2.3 vCPU-hours."]}}